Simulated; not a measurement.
{"formula": "Cs2MnPdBr6", "space_group": "Fm-3m", "property": "orbital make-up of the electronic states", "method": {"name": "r²SCAN+U+rVV10 (U = 1.7 eV on Mn), with Löwdin's projections of the states", "program": "our DFT code", "known_error": "In our tests on eleven compounds of Cr to Ni, VASP's U, which acts on other orbitals than our DFT code's, gave the d states 1 to 9 points more of the valence edge, in one made the lowest empty state another band's, and moved the d states' centre up by up to 0.4 eV and the anion's p down by up to 0.6 in the five where those were compared, while another choice of orbitals often changes a share by 10 to 60% of itself."}, "notes": ["Our DFT code projects the states on free atoms' orbitals, made orthogonal by Löwdin's method, and our own script averages over energy, so counts and shares are approximate.", "A shell's centre is the mean energy of the middle 80% of its filled states, over all its element's atoms, and its marks are the means around their 10% and 90% points. Its count includes its share of the bonds, so a formally empty shell has one too.", "Energies are from the valence-band top, and states are counted down to −12 eV, or −17 for Cs 5p and Br 4p. A shell may have gaps between its marks, so its centre is a mean and needn't be a level. Weight in a distant band can pull a mark far out, and the centre too.", "The U lowers the filled states of the shell that it acts on and raises the empty ones, so these figures depend on its size.", "The shares of the highest filled and the lowest empty state are means over any states that are degenerate with them. Those within 0.3 eV can differ, since a flatter band nearby can outweigh that state.", "The rest of the states lies in shells that aren't named, such as most elements' outer s, or in no orbital, as between the atoms. Most metals' empty p shells aren't projected on, so their neighbours' counts and shares take in part of that weight.", "The empty d shell of Cs isn't projected on, so the other atoms' shares take in part of that weight.", "These states are calculated without spin–orbit coupling, which would split Br 4p and Cs 5p.", "The remaining notes are on the crystal's structure and ground state.", "r²SCAN+U+rVV10 can choose the wrong magnetic order, or give one to a crystal that really has none."], "caution": "The crystal's structure or ground state is in some doubt; see the notes after the results.", "values": {"filled_shells": {"Cs 5p": {"electrons_per_atom": 6.0, "centre_eV": -6.84, "lower_mark_eV": -6.9, "upper_mark_eV": -6.6}, "Mn 3d": {"electrons_per_atom": 5.2, "centre_eV": -3.51, "lower_mark_eV": -4.3, "upper_mark_eV": -1.4}, "Pd 4d": {"electrons_per_atom": 8.8, "centre_eV": -2.1, "lower_mark_eV": -4.0, "upper_mark_eV": -0.6}, "Br 4p": {"electrons_per_atom": 5.6, "centre_eV": -1.89, "lower_mark_eV": -4.0, "upper_mark_eV": -0.6}}, "shares_within_0.3_eV_of_the_valence_band_top_percent": {"Br 4p": 60, "Pd 4d": 31, "Mn 3d": 5, "the rest": 3}, "shares_within_0.3_eV_of_the_conduction_band_bottom_percent": {"Pd 4d": 62, "Br 4p": 19, "Mn 3d": 1, "the rest": 19}, "shares_of_the_highest_filled_state_percent": {"Br 4p": 69, "Pd 4d": 28, "the rest": 3}, "shares_of_the_lowest_empty_state_percent": {"Pd 4d": 67, "Br 4p": 10, "Mn 3d": 1, "the rest": 23}, "other_spins_edge_below_the_valence_band_top_eV": 0.33, "other_spins_edge_above_the_conduction_band_bottom_eV": 3.23, "top_and_bottom_have_opposite_spins": true}, "structure": {"cell": {"a": 10.632}, "sites": [["Cs", "8c", 0.25, 0.25, 0.25], ["Mn", "4a", 0, 0, 0], ["Pd", "4b", 0.5, 0.5, 0.5], ["Br", "24e", 0.2492, 0, 0]], "relaxed_in": "r²SCAN+U+rVV10 (U = 1.7 eV on Mn)", "starting_structure": "a calculated one from the Open Quantum Materials Database"}, "ground_state": {"method": "r²SCAN+U+rVV10", "program": "our DFT code", "energy_above_hull_meV_per_atom": 45, "magnetic_order": "ferrimagnetic"}, "notes_on_the_results": {"notes": ["The highest energy at which Cs 5p holds most of the states is −6.74 eV, and the next band begins 1.50 eV above that.", "The remaining notes are on the crystal's structure and ground state.", "The electrons with a U may settle in several states, and this is the lowest that a search found in this cell.", "The crystal has moments on Pd, which has no U, and in our tests on such compounds so narrow a gap in r²SCAN+U+rVV10 was typically a seventh of HSE06's."]}, "run_times": {"this_property": ["Our DFT code, r²SCAN+U+rVV10 single point with density of states (10 atoms, 5×5×5 k-mesh, 9×9×9 k-mesh for the density of states, spin-polarised): 40 s on 16 vCPUs (Intel Xeon)."]}}